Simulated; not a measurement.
{"formula": "Y2Zn2Ge3", "space_group": "Cmcm", "property": "orbital make-up of the electronic states", "method": {"name": "r²SCAN, with Löwdin's projections of the states", "program": "our DFT code", "known_error": "In our tests on 61 crystals, our DFT code and VASP agreed within 0.05 eV on a centre and 1 point on a share nine times in ten, but another choice of orbitals often changes a share by 10 to 60% of itself, and typically moves a centre by 0.1 eV, or by 0.3 for an early metal's d and 0.7 for a metal's p."}, "notes": ["Our DFT code projects the states on free atoms' orbitals, made orthogonal by Löwdin's method, and our own script averages over energy, so counts and shares are approximate.", "A shell's centre is the mean energy of the middle 80% of its filled states, over all its element's atoms, and its marks are the means around their 10% and 90% points. Its count includes its share of the bonds, so a formally empty shell has one too.", "In our tests against measurement (in arXiv:1505.05245 and arXiv:2007.11150), r²SCAN put the d states of Zn and Cd 1.6 to 3.2 eV too high.", "Energies are from the Fermi level, and states are counted down to −17 eV. A shell may have gaps between its marks, so its centre is a mean and needn't be a level. Weight in a distant band can pull a mark far out, and the centre too.", "Densities of states are of both spins, and are converged to about 5%, except beside narrow peaks and in dips. Those at the Fermi level are averaged over about 0.1 eV, so beside a steep edge they take in its tail.", "The rest of the states lies in shells that aren't named, such as most elements' outer s, or in no orbital, as between the atoms. Most metals' empty p shells aren't projected on, so their neighbours' counts and shares take in part of that weight.", "The d shell of Y is wide enough to take in part of the neighbours' states, so its weight in the filled states and at the Fermi level can be too high."], "structure": {"cell": {"a": 4.186, "b": 20.156, "c": 6.615}, "sites": [["Y", "4c", 0, 0.035, 0.25], ["Y", "4c", 0, 0.8447, 0.25], ["Zn", "8f", 0, 0.3103, 0.5513], ["Ge", "4c", 0, 0.2206, 0.25], ["Ge", "8f", 0, 0.4312, 0.0569]], "relaxed_in": "r²SCAN", "starting_structure": "a calculated one from the Alexandria database"}, "values": {"filled_shells": {"Y 4d": {"electrons_per_atom": 2.2, "centre_eV": -2.92, "lower_mark_eV": -8.5, "upper_mark_eV": -0.6}, "Zn 3d": {"electrons_per_atom": 9.9, "centre_eV": -8.25, "lower_mark_eV": -8.6, "upper_mark_eV": -7.9}, "Ge 4s": {"electrons_per_atom": 1.5, "centre_eV": -9.15, "lower_mark_eV": -11.1, "upper_mark_eV": -4.2}, "Ge 4p": {"electrons_per_atom": 3.3, "centre_eV": -3.34, "lower_mark_eV": -7.1, "upper_mark_eV": -1.2}}, "states_at_the_fermi_level_per_eV_per_atom": 0.17, "mean_states_per_eV_per_atom_in_ranges_from_the_fermi_level": {"−1.5 to 0 eV": 0.29, "−0.3 to 0 eV": 0.17, "0 to 0.3 eV": 0.23, "0 to 1.5 eV": 0.48}, "shares_at_the_fermi_level_percent": {"Y 4d": 42, "Ge 4p": 37, "Ge 4s": 5, "Zn 3d": 1, "the rest": 15}, "states_at_the_fermi_level_per_eV_per_atom_of_its_element": {"Y 4d": 0.26, "Zn 3d": 0.007, "Ge 4s": 0.019, "Ge 4p": 0.15}}, "ground_state": {"method": "r²SCAN", "program": "our DFT code", "energy_above_hull_meV_per_atom": 116, "magnetic_order": "none"}, "notes_on_the_results": {"notes": ["Within 1.5 eV of the Fermi level the density of states, per eV and atom and averaged over about 0.1 eV, is highest (0.73) at +1.45 eV. Within 1.5 eV of the Fermi level it is lowest (0.15) at −0.10 eV."]}, "run_times": {"this_property": ["Our DFT code, r²SCAN single point with density of states (14 atoms, 486 k-points, 2,560-point k-mesh for the density of states): 2.0 min on 16 vCPUs (Intel Xeon)."]}}